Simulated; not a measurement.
{"stack": "monoclinic HfO₂(010) between TiN(001) electrodes", "series": ["Interstitial C, in a stack of monoclinic HfO₂(010) between TiN(001) electrodes, by its depth", "Interstitials at interface 1, in a stack of monoclinic HfO₂(010) between TiN(001) electrodes, by the element", "Interstitial C at the interface, for monoclinic HfO₂ between electrodes, by the electrode"], "model": "The clean cell has 288 atoms and an area of 107 Å², with sides of 10.6 and 10.7 Å. It repeats the electrode and the oxide with no vacuum, so it's a shorted capacitor with two interfaces, whose outer planes of metal are 21.5 Å apart. The electrode is 5 atomic planes of rock-salt TiN(001). It's strained by +2.5% and −3.0% in the plane, to fit the oxide, which has r²SCAN's lattice. The oxide has its exact formula, with no further oxygen for the electrode. From interface 1 to 2, its planes of 8 cations have 12, 12, 16, 16, 16, 16, 13 and 11 O atoms before, between and after them. The electrode has drawn O outwards, so that the oxide's outer layers are rebuilt and have O vacancies of their own. The learned potential PET-MAD annealed its faces from 2200 K, with springs that kept the electrode whole and the layers from mixing. r²SCAN took the lowest of 3 such stacks, tried 14 local disturbances on it (none of the last round lowered it by over 0.06 eV), and relaxed its atoms and period. It is one model, and a real interface has many structures. ", "method": "Plane-wave PAW DFT, with waves that fade out about a cutoff of 510 eV and end at 561, a shifted 2×2×1 k-mesh and 0.2 eV of Gaussian smearing, extrapolated to none. The meta-GGA r²SCAN relaxed all the atoms. The screened hybrid HSE06, the meta-GGA LAK and the GGA PBEsol are single points on its structures. Each functional's last run had a search for lower electronic states, and a free spin unless a note says otherwise. A hybrid gives the oxide the widest gap of these, and is the least suited to the metal. The learned potential PET-MAD tried it in 14 voids of this region, and relaxed 43 more starts around the best. r²SCAN relaxed 3 of the resulting forms. Before r²SCAN's lowest form was chosen, another learned potential relaxed 64 distortions of the best so far, and r²SCAN relaxed 3 of the new forms that it gave. The lattice is the clean stack's. Every formation energy includes r²SCAN's step to a 4×4×1 mesh, which is +0.01 eV. The oxide's band edges are its bulk's in the same functional, lined up by the potential at its inner atoms. The cell is neutral, so any charge on the defect comes from the electrodes, whose Fermi level sets it. Every value is for this cell's 9.4 × 10¹³ defects per cm², with no correction to a lone defect. Inside the oxide that density favours smaller charges, lowers a positive defect's levels and raises a negative one's. No value has vibrations or temperature.", "known_errors": "Against 10 measured barriers for electrons, in stacks with stoichiometric interfaces, HSE06 was 1.34 eV off on average (42% of their size), mostly too low. That failed our check, as it did no better between like cases than predicting no change. Against 8 measured barriers for electrons, in stacks with oxidised interfaces, HSE06 was 0.80 eV off on average (25% of their size), mostly too low. That failed our check, as it did no better between like cases than predicting no change. A defect's shift of the barrier had the measured sign in 9 of 9 cases in HSE06, as a median over sites, though 7 of those medians were under 0.1 eV. No formation energy or size of a shift was checked. Where this model's barriers differ from a real gate's, a defect inside the oxide can take another charge there, and its energy differs by about its charge times that. In r²SCAN, doubling the cell's area (at one k-point) lowered the formation energies of charged defects inside the oxide by 0.07 to 0.21 eV in HfO₂ (four cases, averaging 3.5% of their mean size) and by 0.4 to 0.5 eV in SiO₂ (three, 23%). It moved two in amorphous Al₂O₃ by −0.1 and +0.7 eV, the second of which had rebuilt the small cell's glass, and two at an interface by up to 0.06 eV. A harder search, from other random starts, agreed within 0.02 eV in 22 of 23 sampled cases, and lowered one O vacancy in a glass by 1.4 eV (23%). Both used only PET-MAD. Further starts from another learned potential lowered 5 of 50 cases by over 0.1 eV, by a median of 0.4 eV (19%) and up to 4.8, and the method says whether this case had those. No search annealed, so a lower form can still be missed, above all in a glass.", "notes": ["In r²SCAN Hf131 has left its site, 2.3 Å from the electrode's outer plane at interface 1, for a place 2.5 Å away and 2.7 Å from the electrode's outer plane at interface 1. So the values are of the defect together with that rearrangement.", "The clean oxide has filled states of its own in its gap, 0.6 eV under the Fermi level in r²SCAN."], "conventions": "A formation energy exchanges atoms with graphite. A solid element has its r²SCAN structure and no spin. Edges and peaks count from the Fermi level, and the near atoms' places from the defect, with z rising through the oxide from interface 1 to 2. The barrier runs from the Fermi level to the oxide's conduction edge. The bands' shift fades towards a far electrode because the two are shorted. The barrier's shift follows that of the bands back to the nearer interface, and a positive one raises the electrode's effective work function. A peak is one in the density of Kohn–Sham states on the oxide's atoms near the defect, between −5 and +2.8 eV, and isn't a charge transition level. An orbital of both spins that lay wholly on those atoms would count as two states.", "agreement_of_the_functionals": {"formation_energy": "the same sign in all, with a spread of 1.14 eV, or 157% of its mean size", "shift_of_the_barrier": "the same sign in all, with a spread of 0.18 eV, or 20% of its mean size"}, "relaxed_structure": {"r²SCAN": {"bonds_angstrom": {"C289": {"Ti103": 1.95, "Hf133": 2.07, "Hf131": 2.09, "Hf132": 2.19}}, "new_bonds_between_host_atoms_angstrom": {"N109–Hf131": 2.63, "O123–Hf131": 2.37, "O128–Hf131": 2.37, "Hf131–O151": 2.19, "Hf135–O148": 2.35, "O143–Hf153": 2.02, "O143–Hf159": 2.09}, "broken_bonds_angstrom": {"N99–Hf131": 3.93, "Ti103–O143": 4.47, "O121–Hf131": 4.85, "O127–Hf131": 4.56, "Hf131–O148": 3.56, "Hf132–O143": 3.64, "Hf133–O143": 3.56}, "largest_move_of_a_host_atom_angstrom": {"within 5 Å": 2.53, "beyond": 0.26}, "near_atoms_angstrom": {"C289": [0.0, 0.0, 0.0], "Ti103": [0.19, 0.0, -1.94], "Hf133": [0.05, -2.04, 0.3], "Hf131": [0.7, 1.86], "Hf132": [-2.15, 0.3, 0.29], "O143": [0.76, 0.7, 2.44], "O122": [-2.04, -1.86, -0.04], "O128": [-1.54, 2.34, 0.01], "N97": [-1.95, 0.36, -2.02], "N109": [0.49, 2.06, -1.97], "N100": [-0.11, -2.15, -2.02], "O139": [2.62, 1.65, 0.06], "N99": [2.23, -0.46, -2.12], "O147": [-2.09, 0.36, 2.32], "O149": [0.25, -2.15, 2.33], "O121": [1.98, -2.77, 0.05], "Ti104": [-2.24, -1.78, -2.11]}}}, "other_minima_without_the_electronic_search": {"r²SCAN": [{"eV_higher": 0.4, "bonded_to": "three Hf and one Ti"}, {"eV_higher": 1.47, "bonded_to": "three Hf and one Ti"}, {"eV_higher": 1.57, "bonded_to": "three Hf, one N and one Ti"}, {"eV_higher": 2.42, "bonded_to": "two Hf, one N and one Ti"}]}, "electrons": {"HSE06": {"oxide_edges_nearest_the_defect_in_the_clean_stack_eV": {"valence": -4.67}, "those_edges_as_the_layer_of_defects_shifts_them_eV": {"valence": -4.03, "conduction": 1.65}, "peaks_that_it_adds_in_that_gap": [{"eV": -3.1, "state": "filled", "states_on_the_near_atoms": 1.0, "mostly_on": ["C289", "Hf131", "Hf133"]}, {"eV": -2.59, "state": "filled", "states_on_the_near_atoms": 1.6, "mostly_on": ["C289"]}], "bader_electrons_gained_by_the_electrode": -1.65, "bader_charges": {"C289": -1.82, "Ti103": 1.95, "Hf133": 2.52, "Hf131": 2.57, "Hf132": 2.61}, "their_changes_from_the_clean_stack": {"Ti103": 0.09, "Hf133": -0.06, "Hf131": 0.01, "Hf132": -0.09}, "spin_on_the_near_atoms_muB": 0.0, "shift_of_the_oxide's_bands_eV_by_distance_from_that_interface": {"5 Å": 0.67, "8 Å": 0.71, "11 Å": 0.59, "14 Å": 0.41, "17 Å": 0.27}}, "LAK": {"oxide_edges_nearest_the_defect_in_the_clean_stack_eV": {"valence": -3.98}, "those_edges_as_the_layer_of_defects_shifts_them_eV": {"valence": -3.36, "conduction": 1.44}, "peaks_that_it_adds_in_that_gap": [{"eV": -2.59, "state": "filled", "states_on_the_near_atoms": 1.9, "mostly_on": ["C289", "O143"]}, {"eV": -1.95, "state": "filled", "states_on_the_near_atoms": 1.9, "mostly_on": ["C289"]}], "bader_electrons_gained_by_the_electrode": -1.68, "bader_charges": {"C289": -1.88, "Ti103": 1.97, "Hf133": 2.55, "Hf131": 2.58, "Hf132": 2.63}, "their_changes_from_the_clean_stack": {"Ti103": 0.09, "Hf133": -0.05, "Hf131": 0.0, "Hf132": -0.09}, "spin_on_the_near_atoms_muB": 0.0, "shift_of_the_oxide's_bands_eV_by_distance_from_that_interface": {"8 Å": 0.68, "11 Å": 0.56, "14 Å": 0.38, "17 Å": 0.24}}, "r²SCAN": {"oxide_edges_nearest_the_defect_in_the_clean_stack_eV": {"valence": -3.81}, "those_edges_as_the_layer_of_defects_shifts_them_eV": {"valence": -3.22, "conduction": 1.37}, "peaks_that_it_adds_in_that_gap": [{"eV": -2.62, "state": "filled", "states_on_the_near_atoms": 1.2, "mostly_on": ["C289", "O143", "Hf131"]}, {"eV": -2.01, "state": "filled", "states_on_the_near_atoms": 2.0, "mostly_on": ["C289"]}], "bader_electrons_gained_by_the_electrode": -1.58, "bader_charges": {"C289": -1.79, "Ti103": 1.9, "Hf133": 2.48, "Hf131": 2.52, "Hf132": 2.56}, "their_changes_from_the_clean_stack": {"Ti103": 0.08, "Hf133": -0.06, "Hf131": 0.01, "Hf132": -0.09}, "spin_on_the_near_atoms_muB": 0.0, "shift_of_the_oxide's_bands_eV_by_distance_from_that_interface": {"5 Å": 0.62, "8 Å": 0.64, "11 Å": 0.53, "14 Å": 0.36, "17 Å": 0.23}}, "PBEsol": {"oxide_edges_nearest_the_defect_in_the_clean_stack_eV": {"valence": -3.33}, "those_edges_as_the_layer_of_defects_shifts_them_eV": {"valence": -2.79, "conduction": 1.19}, "peaks_that_it_adds_in_that_gap": [{"eV": -2.37, "state": "filled", "states_on_the_near_atoms": 1.3, "mostly_on": ["C289", "O143", "Hf131"]}, {"eV": -1.71, "state": "filled", "states_on_the_near_atoms": 2.4, "mostly_on": ["C289"]}], "bader_electrons_gained_by_the_electrode": -1.45, "bader_charges": {"C289": -1.67, "Ti103": 1.79, "Hf133": 2.36, "Hf131": 2.41, "Hf132": 2.44}, "their_changes_from_the_clean_stack": {"Ti103": 0.07, "Hf133": -0.06, "Hf131": 0.01, "Hf132": -0.1}, "spin_on_the_near_atoms_muB": 0.0, "shift_of_the_oxide's_bands_eV_by_distance_from_that_interface": {"5 Å": 0.56, "8 Å": 0.57, "11 Å": 0.46, "14 Å": 0.31, "17 Å": 0.19}}}, "run_times": ["survey of an interstitial's places with the learned potential PET-MAD (289 atoms): 290 s on 16 vCPUs (AMD EPYC).", "search of the defect's forms with the learned potential PET-MAD (289 atoms): 583 s on 16 vCPUs (AMD EPYC).", "relaxation with r²SCAN, 8 runs (288 to 289 atoms): 193 to 1,584 s each on 16 vCPUs (AMD EPYC, Intel Xeon, Intel Xeon 6975P-C, Intel Xeon Platinum 8488C).", "single point with r²SCAN, 4 runs (288 to 289 atoms): 371 to 2,444 s each on 32 vCPUs (AMD EPYC, AMD EPYC 9755, Intel Xeon).", "relaxations with a learned potential, and not DFT (289 atoms): 9 s on one shared H100.", "single point with HSE06 (288 atoms): 215 s on one H200.", "run in the DFT code that needed a larger machine (289 atoms): 4,249 s on 60 vCPUs (AMD EPYC).", "single point with HSE06 (289 atoms): 252 s on one H100.", "single point with LAK, 2 runs (288 to 289 atoms): 1,003 to 2,414 s each on 32 vCPUs (AMD EPYC 9755, Intel Xeon).", "single point with PBEsol, 2 runs (288 to 289 atoms): 452 to 1,511 s each on 32 vCPUs (AMD EPYC, AMD EPYC 9755)."]}